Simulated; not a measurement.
{"formula": "Re", "space_group": "P6_3/mmc", "property": "sound speeds, the Debye temperature, and rough estimates of the thermal conductivity", "method": {"name": "Christoffel's equation for sound, starting from the crystal as relaxed in r²SCAN+D3", "program": "dft", "run_in": "r²SCAN+D3", "by_quantity": ["Debye temperature, longitudinal speed of sound, transverse speed of sound: r²SCAN+D3, from the elastic constants"], "in_general": "The elastic constants, from strained cells in the ground state's own method, give the speeds and the Debye temperature. Cahill's model gives the conductivity of a glass, and Slack's formula a rough one for the crystal, with no scattering calculated and the anharmonicity guessed from Poisson's ratio. In our test on 51 measured crystals, with r²SCAN's elastic constants, Slack's was typically off by a factor of 2.6, either way. The ground state's own program gives the stresses. Our own scripts fit the elastic constants to them, and apply the published formulas."}, "values": {"longitudinal_sound_speed_of_a_polycrystal_in_km/s": 5.52, "shear_sound_speed_of_a_polycrystal_in_km/s": 2.95, "Debye_mean_of_the_sound_speeds_in_km/s": 3.29, "highest_sound_speed_in_any_direction_in_km/s": 5.86, "lowest_sound_speed_in_any_direction_in_km/s": 2.76, "acoustic_impedance_of_a_polycrystal_in_MRayl": 117.2, "Debye_temperature_from_the_elastic_constants_in_K": 401, "least_lattice_thermal_conductivity_at_300_K_by_Cahill's_model_in_W/(m_K)": 0.94, "lattice_thermal_conductivity_at_300_K_by_Slack's_formula_in_W/(m_K)": null}, "structure": {"cell": {"a": 2.75, "c": 4.449}, "sites": [["Re", "2c", "1/3", "2/3", 0.25]], "relaxed_in": "r²SCAN+D3", "starting_structure": "a measured one from the Crystallography Open Database"}, "notes_on_the_results": {"notes": ["Sound, from the elastic constants by the DFT code's r²SCAN+D3: in a polycrystal 5.52 km/s lengthwise and 2.95 in shear, from a bulk modulus of 401 GPa, a shear modulus of 185 GPa and a density of 21.22 g/cm³. Its acoustic impedance is 117.2 MRayl.", "The three waves' speeds in km/s are 5.62, 2.93 and 2.76 along a; 5.86, 2.76 and 2.76 along c. Over all directions they range from 2.76 to 5.86.", "Debye temperature: 401 K, from a mean speed of 3.29 km/s, which is over the single crystal's directions and weights the slowest waves most.", "Cahill's model gives 0.94 W/(m K) at 300 K for the conductivity that its lattice would have as a glass, which is roughly the least that it could have.", "In r²SCAN+D3 it is a metal, whose electrons carry and scatter heat, so Slack's estimate is left out."]}, "run_times": {"this_calculation": ["r²SCAN+D3 relaxation in a fixed cell for the elastic constants, 4 runs (2 atoms, 16,200 k-points): from 4 s (1 step) to 53 s (8 steps) on 16 vCPUs (AMD EPYC), summing to 95 s."]}}